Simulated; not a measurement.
{"formula": "Na2InO2F", "space_group": "Pmmn", "property": "orbital make-up of the electronic states", "method": {"name": "r²SCAN, with Löwdin's projections of the states", "program": "our DFT code", "known_error": "In our tests on 61 crystals, our DFT code and VASP agreed within 0.05 eV on a centre and 1 point on a share nine times in ten, but another choice of orbitals often changes a share by 10 to 60% of itself, and typically moves a centre by 0.1 eV, or by 0.3 for an early metal's d and 0.7 for a metal's p."}, "notes": ["Our DFT code projects the states on free atoms' orbitals, made orthogonal by Löwdin's method, and our own script averages over energy, so counts and shares are approximate.", "A shell's centre is the mean energy of the middle 80% of its filled states, over all its element's atoms, and its marks are the means around their 10% and 90% points. Its count includes its share of the bonds, so a formally empty shell has one too.", "What a shell has below the lowest energy that is counted, as in the 2s bands of N, O and F, is left out, so its count can be short.", "Energies are from the valence-band top, and states are counted down to −12 eV, or −17 for In 5s. A shell may have gaps between its marks, so its centre is a mean and needn't be a level. Weight in a distant band can pull a mark far out, and the centre too.", "The shares of the highest filled and the lowest empty state are means over any states that are degenerate with them. Those within 0.3 eV can differ, since a flatter band nearby can outweigh that state.", "These states are calculated without spin–orbit coupling, which would split In 5p.", "The remaining notes are on the crystal's structure and ground state.", "The gap in r²SCAN is typically 20 to 30% too narrow, by our tests."], "caution": "Some of these results are doubtful; see the notes after them.", "values": {"filled_shells": {"In 5s": {"electrons_per_atom": 0.6, "centre_eV": -4.4, "lower_mark_eV": -6.9, "upper_mark_eV": -3.0}, "In 5p": {"electrons_per_atom": 0.8, "centre_eV": -2.63, "lower_mark_eV": -4.2, "upper_mark_eV": -1.3}, "O 2p": {"electrons_per_atom": 5.1, "centre_eV": -1.56, "lower_mark_eV": -4.0, "upper_mark_eV": -0.4}, "F 2p": {"electrons_per_atom": 5.8, "centre_eV": -2.98, "lower_mark_eV": -3.5, "upper_mark_eV": -2.6}}, "shares_within_0.3_eV_of_the_valence_band_top_percent": {"O 2p": 94, "In 5p": 1, "the rest": 5}, "shares_within_0.3_eV_of_the_conduction_band_bottom_percent": {"In 5s": 29, "O 2p": 20, "In 5p": 2, "F 2p": 1, "the rest": 48}, "shares_of_the_highest_filled_state_percent": {"O 2p": 95, "the rest": 5}, "shares_of_the_lowest_empty_state_percent": {"In 5s": 29, "O 2p": 17, "the rest": 54}}, "structure": {"origin_choice": 2, "cell": {"a": 3.217, "b": 4.574, "c": 9.973}, "sites": [["Na", "2a", 0.25, 0.25, 0.085], ["Na", "2a", 0.25, 0.25, 0.7603], ["In", "2a", 0.25, 0.25, 0.4078], ["O", "2b", 0.25, 0.75, 0.4376], ["O", "2b", 0.25, 0.75, 0.731], ["F", "2b", 0.25, 0.75, 0.079]], "relaxed_in": "r²SCAN", "starting_structure": "a calculated one, made by putting other elements into a structure from the Materials Project or the Crystallography Open Database and relaxing it with the learned potential PET-OMat"}, "ground_state": {"method": "r²SCAN", "program": "our DFT code", "energy_above_hull_meV_per_atom": 27, "magnetic_order": "none"}, "notes_on_the_results": {"notes": ["The rest of the states lies in shells that aren't named, such as most elements' outer s, or in no orbital, as between the atoms. At the conduction-band bottom it is so large that the named shells are a poor description. Most metals' empty p shells aren't projected on, so their neighbours' counts and shares take in part of that weight."]}, "run_times": {"this_property": ["Our DFT code, r²SCAN single point with density of states (12 atoms, 144 k-points, 1,224-point k-mesh for the density of states): 20 s on 16 vCPUs (Intel Xeon)."]}}